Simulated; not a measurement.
{"material": "ZrO2 with Al on 6.25% of the cation sites and compensating vacancies on 1.56% of the O sites, with the dopants in quasi-random arrangement 2, stress-free", "series": ["ZrO2 with 2 Al on cation sites and 1 anion vacancy, in a cell of 32 formula units, stress-free: the dopants' arrangement changes", "ZrO2 with 2 X on cation sites and 1 anion vacancy, in a cell of 32 formula units, with the dopants in quasi-random arrangement 2, stress-free: the element X changes", "ZrO2 with 2n Al on cation sites and n anion vacancies, in a cell of 32 formula units, with the dopants in quasi-random arrangement 2, stress-free: the number n changes"], "method": "Plane-wave PAW DFT in our DFT code, with static nuclei, in a neutral periodic cell of 32 formula units, Zr30Al2O63. Structures were searched with the learned potential PET-MAD, which also proposed the steps, and relaxed on r²SCAN+rVV10's forces at the k-point (¼, ¼, ¼). Values in r²SCAN, PBEsol and LDA are each relaxed again in that functional, on its own lattice, and HSE06's are single points on the r²SCAN+rVV10 structures. Energies, gaps and charges are taken on four k-points that include Γ, after a search for lower electronic states, which also tries spin in the main method, and in the others if the gap is narrow. A gap is between the last filled and the first empty level there, a defect's included. The smooth cutoff is centred at 570 eV, or 510 eV in HSE06. The cell's edges are free and its angles held, but for the monoclinic phase's own. The polar phase's long axis is a, its polar and spacer layers alternate along b, and its polar axis is c. Space groups are those of the pure oxides. Each phase was tested for a plateau by relaxing its atoms further, towards 0.001 eV/Å, and then its cell if they moved, and any fall of over 0.5 meV per formula unit was kept. The cations are in one fixed quasi-random arrangement. Coordinations are Hoppe's effective ones, with their weighted bond lengths. PET-MAD tried each compensating vacancy or guest anion on each site in turn, separately in each stress-free phase. The search for the tetragonal phase leans against forms in which Hf and Zr lose their eighth bond, and of two searches for a sevenfold phase, one that keeps it whole is preferred to one that half collapses. Two cells' levels are lined up by the mean electrostatic potential at their O atoms. There is no vibrational, surface or interface energy.", "known_errors": ["The checks against measurements give mean differences, for r²SCAN+rVV10 unless another method is named. Our marks were set beforehand. A value's is in brackets, and changes between compositions or stresses have to be within 50% of their size, with 80% going the right way.", "The polar phase's lattice constants, against measured ones of HfO2 with Ce, Y or Zr and of ZrO2: 0.6% off on 16 values (mark 1%). This met our marks.", "The HSE06 gap, against a film of Hf0.5Zr0.5O2: 6% too high on 1 value (mark 10%). This met our marks.", "The tetragonal phase's energy over the monoclinic's at 0 K, against the heats of that change in hot HfO2 and ZrO2: 28% too high on 2 values (mark 30%); the change is 98% off. This missed our marks.", "Whether the dopants with which one lab found a high remanent polarisation (Y, La, Sr, Ba, Nd, Sm and Er) favour polar over monoclinic HfO2, at 6.25%, more than those with a low one (Al, Ga, In, Mg, Co and Ni): 42 of 42 pairs go the right way. This met our marks. The order within either group wasn't tested.", "Which way HfO2's phases move with more Y, Sr, Ba, Mg or Ce, against experiment: 5 of 6 go the right way. This met our marks. The wrong one is Mg's.", "Other dopants weren't checked, nor the effects of vacancies or strain.", "VASP's r²SCAN+rVV10 differs by 6% on 23 energies (of 36 meV per formula unit on average).", "In undoped crystals, on 33 energies (of 47 meV per formula unit on average), the differences from the RPA are 6% for r²SCAN+rVV10, 33% for r²SCAN, 13% for PBEsol, 35% for LDA and 50% for HSE06.", "A doped cell's stress-free phases are searched twice, the second time harder. So a lower form may remain.", "Another quasi-random arrangement of the dopants changed 84 energies between phases by 24% on average, and 28 meV per formula unit at most."], "doubts": ["Some of these results are doubtful; see the notes after them."], "energy_over_the_polar_phase_meV_per_formula_unit": {"monoclinic (P2₁/c)": {"r²SCAN+rVV10": -32.2, "r²SCAN": -45.1, "PBEsol": -49.2, "LDA": -38.4, "HSE06": -56.0, "methods_agree_on_the_sign": "yes"}, "antipolar orthorhombic (Pbca)": {"r²SCAN+rVV10": -19.7, "r²SCAN": -10.3, "PBEsol": -17.6, "LDA": -23.4, "HSE06": -4.1, "methods_agree_on_the_sign": "yes"}, "tetragonal (P4₂/nmc)": {"r²SCAN+rVV10": 0.6, "r²SCAN": -6.4, "PBEsol": -7.9, "LDA": -15.1, "HSE06": 1.7, "methods_agree_on_the_sign": "too close to tell"}}, "lowest_of_these": {"r²SCAN+rVV10": "monoclinic", "r²SCAN": "monoclinic", "PBEsol": "monoclinic", "LDA": "monoclinic", "HSE06": "monoclinic"}, "changes": {"from": "ZrO2 with Al on 6.25% of the cation sites and compensating vacancies on 1.56% of the O sites, stress-free", "the polar phase's own energy, in meV per formula unit": {"r²SCAN+rVV10": 0.2, "r²SCAN": -2.1, "PBEsol": 0.7, "LDA": 3.3, "HSE06": -3.7, "methods_agree_on_the_sign": "no"}, "the monoclinic (P2₁/c) phase's energy over the polar phase's, in meV per formula unit": {"r²SCAN+rVV10": -5.2, "r²SCAN": -1.8, "PBEsol": -3.9, "LDA": -7.7, "HSE06": 2.2, "methods_agree_on_the_sign": "no"}, "the antipolar orthorhombic (Pbca) phase's energy over the polar phase's, in meV per formula unit": {"r²SCAN+rVV10": -28.1, "r²SCAN": -23.3, "PBEsol": -25.5, "LDA": -29.4, "HSE06": -19.8, "methods_agree_on_the_sign": "yes"}, "the tetragonal (P4₂/nmc) phase's energy over the polar phase's, in meV per formula unit": {"r²SCAN+rVV10": 2.5, "r²SCAN": -8.1, "PBEsol": -7.9, "LDA": -1.1, "HSE06": -2.1, "methods_agree_on_the_sign": "no"}, "the polar phase's gap, in eV": {"r²SCAN+rVV10": 0.16, "r²SCAN": 0.2, "PBEsol": 0.12, "LDA": 0.08, "HSE06": 0.18, "methods_agree_on_the_sign": "yes"}, "the polar phase's last filled and first empty levels, in eV": {"HSE06": [-0.01, 0.18]}}, "phases": {"polar orthorhombic (Pca2₁)": {"search": "PET-MAD relaxed 91 starts, of which 91 kept this phase, and r²SCAN+rVV10 refined 12.", "r²SCAN+rVV10": {"a_b_c_A": [5.278, 5.047, 5.072], "volume_per_cation_site_A3": 33.78, "by_element": {"Al": {"coordination": 4.8, "bond_A": 1.877, "bader_charge_e": 2.58}, "Zr": {"coordination": 6.5, "bond_A": 2.138, "bader_charge_e": 2.69}, "O": {"coordination": 3.3, "bond_A": 2.117, "bader_charge_e": -1.36}}, "mean_anion_shifts_from_fluorite_A": {"tetragonal_along_a": 0.37, "polar_along_c": 0.242, "antipolar_along_c": 0.269}, "rms_shift_from_the_pure_phase_A": 0.15}, "r²SCAN": {"a_b_c_A": [5.3, 5.058, 5.087]}, "PBEsol": {"a_b_c_A": [5.264, 5.038, 5.061]}, "LDA": {"a_b_c_A": [5.213, 5.003, 5.021]}, "gap_eV": {"r²SCAN+rVV10": 4.2, "r²SCAN": 4.26, "PBEsol": 3.71, "LDA": 3.68, "HSE06": 5.34}, "lowest_sites_found": [{"what": "anion vacancy", "bonded_sites": ["Al", "Al", "Zr", "Zr"], "nearest_dopant_A": 2.1}]}, "monoclinic (P2₁/c)": {"search": "PET-MAD relaxed 91 starts, of which 91 kept this phase, and r²SCAN+rVV10 refined 9.", "r²SCAN+rVV10": {"a_b_c_A": [5.278, 5.103, 5.214], "angles_deg": [90.0, 90.0, 98.6], "volume_per_cation_site_A3": 34.71, "by_element": {"Al": {"coordination": 4.5, "bond_A": 1.862, "bader_charge_e": 2.59}, "Zr": {"coordination": 6.6, "bond_A": 2.137, "bader_charge_e": 2.68}, "O": {"coordination": 3.3, "bond_A": 2.117, "bader_charge_e": -1.36}}}, "r²SCAN": {"a_b_c_A": [5.315, 5.126, 5.209], "angles_deg": [90.0, 90.0, 98.7]}, "PBEsol": {"a_b_c_A": [5.275, 5.098, 5.2], "angles_deg": [90.0, 90.0, 99.1]}, "LDA": {"a_b_c_A": [5.22, 5.056, 5.17], "angles_deg": [90.0, 90.0, 99.0]}, "gap_eV": {"r²SCAN+rVV10": 4.12, "r²SCAN": 4.13, "PBEsol": 3.59, "LDA": 3.59, "HSE06": 5.22}, "last_filled_and_first_empty_levels'_shifts_from_the_polar_phase_eV": {"HSE06": [0.01, -0.11]}, "lowest_sites_found": [{"what": "anion vacancy", "bonded_sites": ["Al", "Zr", "Zr"], "nearest_dopant_A": 2.1}]}, "antipolar orthorhombic (Pbca)": {"search": "PET-MAD relaxed 91 starts, of which 91 kept this phase, and r²SCAN+rVV10 refined 4.", "r²SCAN+rVV10": {"a_b_c_A": [5.234, 5.009, 5.05], "volume_per_cation_site_A3": 33.1, "by_element": {"Al": {"coordination": 5.8, "bond_A": 1.964, "bader_charge_e": 2.59}, "Zr": {"coordination": 6.7, "bond_A": 2.142, "bader_charge_e": 2.69}, "O": {"coordination": 3.4, "bond_A": 2.127, "bader_charge_e": -1.36}}}, "r²SCAN": {"a_b_c_A": [5.244, 5.022, 5.064]}, "PBEsol": {"a_b_c_A": [5.224, 5.0, 5.04]}, "LDA": {"a_b_c_A": [5.185, 4.964, 4.999]}, "gap_eV": {"r²SCAN+rVV10": 4.04, "r²SCAN": 4.06, "PBEsol": 3.59, "LDA": 3.6, "HSE06": 5.15}, "last_filled_and_first_empty_levels'_shifts_from_the_polar_phase_eV": {"HSE06": [0.0, -0.19]}, "lowest_sites_found": [{"what": "anion vacancy", "bonded_sites": ["Al", "Al", "Zr", "Zr"], "nearest_dopant_A": 2.2}]}, "tetragonal (P4₂/nmc)": {"search": "PET-MAD relaxed 91 starts, of which 91 kept this phase, and r²SCAN+rVV10 refined 11.", "r²SCAN+rVV10": {"a_b_c_A": [5.221, 5.081, 5.082], "volume_per_cation_site_A3": 33.7, "by_element": {"Al": {"coordination": 4.5, "bond_A": 1.822, "bader_charge_e": 2.58}, "Zr": {"coordination": 6.4, "bond_A": 2.14, "bader_charge_e": 2.69}, "O": {"coordination": 3.1, "bond_A": 2.109, "bader_charge_e": -1.36}}, "rms_shift_from_the_pure_phase_A": 0.2, "share_of_Hf_and_Zr_with_eight_bonds_of_those_that_vacancies_allow": 0.95}, "r²SCAN": {"a_b_c_A": [5.243, 5.092, 5.106]}, "PBEsol": {"a_b_c_A": [5.197, 5.071, 5.085]}, "LDA": {"a_b_c_A": [5.135, 5.032, 5.044]}, "gap_eV": {"r²SCAN+rVV10": 4.6, "r²SCAN": 4.57, "PBEsol": 3.98, "LDA": 3.95, "HSE06": 5.73}, "last_filled_and_first_empty_levels'_shifts_from_the_polar_phase_eV": {"HSE06": [-0.17, 0.23]}, "lowest_sites_found": [{"what": "anion vacancy", "bonded_sites": ["Al", "Al", "Zr", "Zr"], "nearest_dopant_A": 2.1}]}, "non-polar orthorhombic (Pbcn)": {"search": "PET-MAD relaxed 155 starts, of which 18 kept this phase, and r²SCAN+rVV10 refined 4.", "not_found": "In r²SCAN+rVV10 it relaxed to a structure nearer to the tetragonal phase. It ended 0.16 Å rms from the pure tetragonal phase, with 0 atoms over 0.7 Å from its sites, and 7% of the way to the antipolar phase. That end lies at +27.3 meV per formula unit from the polar phase."}}, "r²SCAN+rVV10_structure_of_the_polar_phase": {"cell_A": [[10.557, 0.0, 0.0], [0.0, 10.094, 0.0], [0.0, 0.0, 10.143]], "fractional_positions": {"Al": "0.0603 0.9798 0.9917; 0.9787 0.2697 0.2808", "Zr": "0.0149 0.0179 0.4844; 0.9787 0.2374 0.7516; 0.0150 0.5003 0.0057; 0.0143 0.5124 0.5060; 0.9875 0.7431 0.2479; 0.9890 0.7533 0.7571; 0.2337 0.0091 0.2415; 0.2289 0.0110 0.7400; 0.2634 0.2374 0.0006; 0.2629 0.2431 0.4927; 0.2330 0.4998 0.2531; 0.2309 0.5053 0.7494; 0.2646 0.7339 0.0010; 0.2619 0.7440 0.4984; 0.5154 0.0035 0.9987; 0.5077 0.0074 0.5035; 0.4889 0.2400 0.2494; 0.4815 0.2443 0.7489; 0.5153 0.5101 0.9948; 0.5127 0.5100 0.4994; 0.4832 0.7369 0.2488; 0.4825 0.7429 0.7484; 0.7291 0.9950 0.2635; 0.7333 0.0115 0.7514; 0.7575 0.2526 0.9986; 0.7624 0.2424 0.4970; 0.7388 0.5043 0.2476; 0.7368 0.5133 0.7471; 0.7689 0.7477 0.9984; 0.7682 0.7406 0.5025", "O": "0.1388 0.1144 0.0981; 0.1094 0.1583 0.3546; 0.1305 0.1474 0.6136; 0.0959 0.1170 0.8640; 0.0687 0.3938 0.1876; 0.1825 0.4150 0.4353; 0.0631 0.4082 0.6821; 0.1784 0.3993 0.9267; 0.1380 0.6325 0.1292; 0.1124 0.6474 0.3786; 0.1361 0.6442 0.6292; 0.1119 0.6365 0.8805; 0.0703 0.8971 0.1571; 0.1769 0.9130 0.4166; 0.0677 0.9073 0.6586; 0.1868 0.8926 0.9103; 0.3932 0.1071 0.1244; 0.3622 0.1058 0.3724; 0.3800 0.1098 0.6227; 0.3562 0.1058 0.8730; 0.3190 0.3355 0.1783; 0.4317 0.3435 0.4215; 0.3152 0.3421 0.6737; 0.4308 0.3432 0.9259; 0.3876 0.5998 0.1261; 0.3625 0.6072 0.3752; 0.3831 0.6084 0.6238; 0.3630 0.6043 0.8742; 0.3178 0.8396 0.1746; 0.4302 0.8405 0.4261; 0.3181 0.8452 0.6711; 0.4331 0.8366 0.9294; 0.6541 0.1298 0.1271; 0.6115 0.1395 0.3783; 0.6320 0.1465 0.6262; 0.6035 0.1445 0.8785; 0.5800 0.3967 0.1652; 0.6797 0.4058 0.4220; 0.5653 0.4119 0.6764; 0.6810 0.4121 0.9206; 0.6393 0.6399 0.1228; 0.6159 0.6404 0.3721; 0.6343 0.6451 0.6222; 0.6141 0.6448 0.8720; 0.5666 0.9031 0.1794; 0.6772 0.9075 0.4364; 0.5630 0.9123 0.6818; 0.6808 0.9077 0.9255; 0.8701 0.1196 0.3457; 0.8813 0.1054 0.6157; 0.8455 0.1224 0.8763; 0.8335 0.3277 0.1797; 0.9317 0.3452 0.4336; 0.8132 0.3441 0.6725; 0.9273 0.3460 0.9235; 0.8874 0.6057 0.1284; 0.8646 0.6062 0.3777; 0.8866 0.6134 0.6287; 0.8645 0.6142 0.8778; 0.8204 0.8464 0.1732; 0.9238 0.8520 0.4166; 0.8163 0.8432 0.6800; 0.9396 0.8619 0.9264"}}, "notes_on_the_results": {"doubts": ["Of the Hf and Zr that could have eight bonds in the tetragonal cell, fewer keep them in r²SCAN (50%), PBEsol (50%) and LDA (61%) than in r²SCAN+rVV10 (95%). So that cell has distorted there, and part of the difference between the functionals is one of structure."]}, "run_times": ["one phase's search with PET-MAD, and its r²SCAN+rVV10 relaxations in our DFT code, 3 runs (95 atoms): 680 to 868 s each on 4 vCPUs (AMD EPYC).", "one phase's search with PET-MAD, and its r²SCAN+rVV10 relaxations in our DFT code, 5 runs (95 atoms): 1,044 to 1,695 s each on 8 vCPUs (AMD EPYC 9755, Intel Xeon).", "tighter r²SCAN+rVV10 relaxations of the phases in our DFT code, 4 runs (95 atoms): 63 to 361 s each on 8 vCPUs (AMD EPYC 9755).", "one phase's search with PET-MAD, and its r²SCAN+rVV10 relaxations in our DFT code, 2 runs (95 atoms): 154 to 487 s each on 16 vCPUs (AMD EPYC).", "r²SCAN+rVV10 single points in our DFT code, with a search for lower electronic states and Bader charges (95 atoms): 1,212 s on 8 vCPUs (AMD EPYC).", "the phases, bands and saddle relaxed again in r²SCAN, in our DFT code, with steps from PET-MAD (95 atoms): 2,066 s on 8 vCPUs (AMD EPYC).", "tighter r²SCAN relaxations of the phases in our DFT code (95 atoms): 320 s on 8 vCPUs (AMD EPYC 9755).", "r²SCAN single points in our DFT code, with a search for lower electronic states (95 atoms): 886 s on 8 vCPUs (AMD EPYC 9755).", "the phases, bands and saddle relaxed again in PBEsol, in our DFT code, with steps from PET-MAD (95 atoms): 790 s on 8 vCPUs (AMD EPYC).", "tighter PBEsol relaxations of the phases in our DFT code (95 atoms): 112 s on 8 vCPUs (AMD EPYC).", "PBEsol single points in our DFT code, with a search for lower electronic states (95 atoms): 166 s on 8 vCPUs (AMD EPYC 9755).", "the phases, bands and saddle relaxed again in LDA, in our DFT code, with steps from PET-MAD (95 atoms): 1,200 s on 8 vCPUs (AMD EPYC).", "tighter LDA relaxations of the phases in our DFT code (95 atoms): 157 s on 8 vCPUs (AMD EPYC 9755).", "LDA single points in our DFT code, with a search for lower electronic states (95 atoms): 177 s on 8 vCPUs (AMD EPYC 9755).", "HSE06 single points in our DFT code, with a search for lower electronic states (95 atoms): 51 s on one H100."]}